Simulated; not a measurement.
{"formula": "Dy4NiGa12", "space_group": "Im-3m", "property": "Bader charges", "method": {"name": "r²SCAN, with Bader's analysis of the density", "program": "our DFT code", "known_error": "In our tests on ten compounds of lanthanides with 4f in the core, our DFT code's charge on the lanthanide was 0.03 to 0.08 e higher than VASP's, and no other element's differed by more."}, "notes": ["A Bader charge is not an oxidation state: in a salt it's usually smaller, and in an alloy it also counts how the atoms share the space.", "Our own script averages the atoms' charges, and gives any maximum of the density on a bond between two like atoms of a non-metal or metalloid to those atoms.", "Electrons between the atoms, as in an electride, count as an atom's unless the density has a maximum there.", "The remaining notes are on the crystal's structure and ground state.", "Dy is calculated as trivalent, with its 4f electrons held in the core, so their moment and levels are left out. Its PAW file is pslibrary's, regenerated with an added f projector that was set by agreement with VASP."], "values": {"mean_charges_e": {"Dy": 1.41, "Ni": -0.47, "Ga": -0.43}, "mean_basin_volumes_Å3": {"Dy": 16.5, "Ni": 15.1, "Ga": 18.8}}, "structure": {"cell": {"a": 8.499}, "sites": [["Dy", "8c", 0.25, 0.25, 0.25], ["Ni", "2a", 0, 0, 0], ["Ga", "12d", 0.25, 0, 0.5], ["Ga", "12e", 0.2879, 0, 0]], "relaxed_in": "r²SCAN", "starting_structure": "a calculated one from the Materials Project"}, "ground_state": {"method": "r²SCAN", "program": "our DFT code", "energy_above_hull_meV_per_atom": 14, "magnetic_order_without_4f_moments": "none"}, "run_times": {"this_property": ["Our DFT code, r²SCAN single point with Bader charges (17 atoms, 7×7×7 k-mesh): 50 s on 4 vCPUs (AMD EPYC)."]}}